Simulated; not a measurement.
{"formula": "CuNbO3", "space_group": "Pnma", "property": "phonon spectrum", "method": {"name": "harmonic phonons by finite displacements in r²SCAN", "program": "Our DFT code for the forces and phonopy 4.13 for the interpolation, with our own scripts for the force constants and sums", "known_error": "In our tests of r²SCAN, 11 of 136 crystals with a measured structure had an imaginary mode, and in 7 crystals whose lowest mode was at 20i to 73i cm⁻¹, VASP's lay within 9 cm⁻¹ of it."}, "notes": ["The force constants are from frozen waves at 8 distinct wavevectors, on a superlattice that is at least 10 Å across.", "The LO–TO splitting is from Born charges and ε∞ found by perturbation theory in our DFT code with r²SCAN.", "The zone's boundary is listed only where a wave doubles the cell.", "The dispersion's lines are in the reciprocal axes of the conventional cell, and run from Γ up to the wave that doubles the primitive cell. A point with * is interpolated, which is least sure for the lowest branches, and can make a real mode imaginary. At ζ = 0 the longitudinal modes have their shift for that direction.", "A negative frequency is an imaginary one.", "Wavevectors q are in the reciprocal axes of the conventional cell.", "The remaining notes are on the crystal's structure and ground state.", "r²SCAN binds monovalent Cu in oxides too weakly against divalent Cu and the metal, by about 0.1 eV for each Cu atom in our test against measurement. So it makes Cu₂O unstable against CuO and Cu, though the real one is stable.", "r²SCAN puts Cu's and Ag's filled d levels too high, so such a compound's gap is typically 0.8 to 1.5 eV too narrow, and can close."], "caution": "Some of these results are doubtful; see the notes after them.", "structure": {"cell": {"a": 5.629, "b": 7.718, "c": 5.175}, "sites": [["Cu", "4c", 0.0742, 0.25, 0.4806], ["Nb", "4a", 0, 0, 0], ["O", "4c", 0.0211, 0.25, 0.1104], ["O", "8d", 0.2004, 0.0559, 0.6935]], "relaxed_in": "r²SCAN", "starting_structure": "a calculated one from the Open Quantum Materials Database"}, "values": {"has_imaginary_modes": true, "most_imaginary_frequency_cm-1": -100, "most_imaginary_at": "Γ", "highest_frequency_cm-1": 800, "optical_frequencies_at_gamma_cm-1": [-100, -92, -77, -66, -56, -55, 57, 77, 81, 84, 84, 86, 99, 117, 123, 136, 143, 148, 182, 182, 192, 211, 213, 216, 241, 254, 275, 289, 294, 300, 303, 322, 335, 354, 366, 381, 392, 395, 413, 414, 417, 425, 437, 443, 462, 464, 477, 491, 492, 493, 498, 523, 525, 538, 673, 775, 800], "frequencies_at_zone_boundary_cm-1": {"q = (1/2, 0, 1/2)": [-82, -82, -80, -80, -34, -34, 56, 56, 80, 80, 86, 86, 96, 96, 97, 97, 152, 152, 178, 178, 180, 180, 214, 214, 247, 247, 252, 252, 275, 275, 290, 290, 299, 299, 322, 322, 375, 375, 394, 394, 401, 401, 409, 409, 428, 428, 452, 452, 456, 456, 491, 491, 493, 493, 532, 532, 712, 712, 750, 750], "q = (0, 1/2, 0)": [-74, -74, -60, -60, 35, 35, 57, 57, 80, 80, 83, 83, 107, 107, 112, 112, 139, 139, 168, 168, 196, 196, 201, 201, 212, 212, 224, 224, 237, 237, 288, 288, 313, 313, 338, 338, 375, 375, 391, 391, 410, 410, 414, 414, 458, 458, 478, 478, 482, 482, 488, 488, 488, 488, 530, 530, 646, 646, 788, 788], "q = (1/2, 1/2, 1/2)": [-73, -73, -73, -73, 71, 71, 71, 71, 83, 83, 83, 83, 116, 116, 116, 116, 196, 196, 196, 196, 220, 220, 220, 220, 239, 239, 239, 239, 272, 272, 272, 272, 306, 306, 306, 306, 382, 382, 382, 382, 422, 422, 422, 422, 441, 441, 441, 441, 488, 488, 488, 488, 496, 496, 496, 496, 731, 731, 731, 731], "q = (1/2, 0, 0)": [-60, -60, 56, 56, 74, 74, 74, 74, 79, 79, 92, 92, 130, 130, 169, 169, 178, 178, 200, 200, 206, 206, 220, 220, 224, 224, 224, 224, 245, 245, 288, 288, 297, 297, 358, 358, 370, 370, 384, 384, 416, 416, 435, 435, 435, 435, 467, 467, 478, 478, 485, 485, 510, 510, 517, 517, 733, 733, 746, 746], "q = (0, 0, 1/2)": [-54, -54, 58, 58, 73, 73, 74, 74, 82, 82, 112, 112, 123, 123, 175, 175, 192, 192, 205, 205, 212, 212, 216, 216, 224, 224, 228, 228, 261, 261, 266, 266, 314, 314, 324, 324, 327, 327, 398, 398, 414, 414, 438, 438, 443, 443, 477, 477, 482, 482, 487, 487, 508, 508, 510, 510, 696, 696, 743, 743], "q = (1/2, 1/2, 0)": [57, 57, 57, 57, 76, 76, 76, 76, 104, 104, 104, 104, 176, 176, 176, 176, 200, 200, 200, 200, 211, 211, 211, 211, 224, 224, 224, 224, 242, 242, 242, 242, 328, 328, 328, 328, 384, 384, 384, 384, 439, 439, 439, 439, 447, 447, 447, 447, 489, 489, 489, 489, 504, 504, 504, 504, 738, 738, 738, 738], "q = (0, 1/2, 1/2)": [62, 62, 71, 71, 78, 78, 81, 81, 94, 94, 111, 111, 170, 170, 189, 189, 202, 202, 202, 202, 212, 212, 217, 217, 222, 222, 237, 237, 242, 242, 251, 251, 302, 302, 315, 315, 355, 355, 401, 401, 414, 414, 444, 444, 464, 464, 464, 464, 475, 475, 489, 489, 504, 504, 504, 504, 718, 718, 723, 723]}, "dispersion_cm-1": {"(ζ, 0, 0)": {"ζ = 0": [-100, -77, -66, -56, -55, 0, 0, 0, 57, 77, 81, 83, 84, 86, 99, 112, 117, 136, 143, 148, 182, 182, 192, 211, 213, 213, 241, 254, 269, 289, 290, 294, 300, 322, 335, 354, 358, 366, 381, 392, 395, 413, 414, 417, 437, 443, 462, 464, 476, 477, 491, 492, 498, 523, 525, 538, 654, 673, 775, 800], "ζ = 1/4*": [-69, -57, 37, 47, 54, 55, 60, 67, 69, 81, 83, 97, 99, 110, 120, 125, 155, 155, 157, 160, 183, 190, 213, 215, 220, 234, 246, 260, 272, 275, 281, 282, 292, 319, 325, 358, 362, 368, 381, 386, 396, 419, 420, 433, 437, 454, 454, 466, 472, 477, 488, 495, 495, 518, 525, 530, 681, 694, 766, 788], "ζ = 1/2": [-60, -60, 56, 56, 74, 74, 74, 74, 79, 79, 92, 92, 130, 130, 169, 169, 178, 178, 200, 200, 206, 206, 220, 220, 224, 224, 224, 224, 245, 245, 288, 288, 297, 297, 358, 358, 370, 370, 384, 384, 416, 416, 435, 435, 435, 435, 467, 467, 478, 478, 485, 485, 510, 510, 517, 517, 733, 733, 746, 746]}, "(0, ζ, 0)": {"ζ = 0": [-100, -92, -77, -59, -55, 0, 0, 0, 36, 57, 81, 84, 84, 86, 99, 117, 123, 136, 143, 148, 168, 182, 192, 211, 213, 216, 241, 254, 275, 280, 289, 294, 300, 303, 335, 354, 366, 377, 381, 392, 395, 413, 414, 425, 437, 443, 462, 464, 477, 483, 491, 493, 498, 523, 525, 538, 601, 673, 775, 800], "ζ = 1/4*": [-90, -76, -67, -58, 17, 33, 34, 43, 74, 81, 84, 85, 91, 100, 103, 107, 131, 139, 141, 162, 164, 179, 196, 206, 211, 220, 228, 247, 263, 271, 283, 297, 301, 312, 330, 355, 358, 383, 388, 392, 405, 413, 421, 422, 425, 452, 466, 470, 479, 485, 488, 491, 494, 515, 525, 535, 616, 667, 779, 797], "ζ = 1/2": [-74, -74, -60, -60, 35, 35, 57, 57, 80, 80, 83, 83, 107, 107, 112, 112, 139, 139, 168, 168, 196, 196, 201, 201, 212, 212, 224, 224, 237, 237, 288, 288, 313, 313, 338, 338, 375, 375, 391, 391, 410, 410, 414, 414, 458, 458, 478, 478, 482, 482, 488, 488, 488, 488, 530, 530, 646, 646, 788, 788]}, "(0, 0, ζ)": {"ζ = 0": [-92, -77, -66, -56, -55, 0, 0, 0, 57, 77, 78, 84, 84, 86, 99, 117, 123, 136, 138, 143, 148, 182, 192, 211, 213, 216, 237, 254, 256, 275, 294, 295, 300, 303, 322, 339, 366, 381, 392, 395, 413, 414, 417, 425, 437, 443, 462, 464, 476, 477, 492, 493, 498, 523, 525, 538, 601, 673, 775, 800], "ζ = 1/4*": [-65, -51, 18, 53, 56, 57, 76, 81, 81, 83, 91, 111, 116, 118, 132, 136, 142, 147, 150, 151, 188, 191, 205, 214, 215, 219, 231, 240, 273, 282, 282, 291, 297, 302, 313, 330, 355, 366, 381, 410, 412, 412, 421, 437, 447, 454, 457, 461, 479, 479, 486, 494, 499, 514, 524, 528, 631, 692, 754, 787], "ζ = 1/2": [-54, -54, 58, 58, 73, 73, 74, 74, 82, 82, 112, 112, 123, 123, 175, 175, 192, 192, 205, 205, 212, 212, 216, 216, 224, 224, 228, 228, 261, 261, 266, 266, 314, 314, 324, 324, 327, 327, 398, 398, 414, 414, 438, 438, 443, 443, 477, 477, 482, 482, 487, 487, 508, 508, 510, 510, 696, 696, 743, 743]}}, "density_of_states": {"bin_width_cm-1": 40, "percent_of_modes": [1, 10, 9, 5, 8, 10, 6, 6, 4, 5, 8, 8, 9, 2, 0, 0, 1, 2, 3, 1], "percent_imaginary": 3.0}, "mean_frequency_cm-1": null, "zero_point_energy_meV_per_atom": null, "vibrational_entropy_J_per_K_mol_atoms": null, "isochoric_heat_capacity_J_per_K_mol_atoms": null}, "ground_state": {"method": "r²SCAN", "program": "our DFT code", "energy_above_hull_meV_per_atom": 97, "magnetic_order": "none"}, "notes_on_the_results": {"notes": ["There are imaginary modes at 6 of the 8 wavevectors that were calculated. The lowest calculated mode is 100i cm⁻¹ at Γ. It has 58% of its kinetic energy on Nb, 26% on O and 16% on Cu. So the crystal would distort at 0 K, unless zero-point motion prevents it. Heat can make such a structure stable, which harmonic phonons can't show.", "The optical frequencies at Γ are without the shift of the longitudinal modes, which takes none above the highest.", "The sums over the modes don't count as values, since they need every mode to be real. With every imaginary mode, which is 3.0% of all, taken as a real one of the same size, the sums over the zone give a mean frequency of 300 cm⁻¹, a zero-point energy of 55.8 meV per atom, and at 298 K an entropy of 24.8 and a heat capacity of 20.3 J/(K·mol of atoms). The lowest gap in the spectrum runs from 538 to 601 cm⁻¹.", "The remaining notes are on the crystal's structure and ground state.", "Another structure of this formula, a measured one (COD 1530352) in space group C2/m, lies 65 meV per atom below the crystal."]}, "run_times": {"this_property": ["Our DFT code, r²SCAN single point, 81 runs: from 19 s (20 atoms, 256 k-points) to 3.4 min (40 atoms, 128 k-points) on 16 vCPUs, summing to 2.0 h.", "Our DFT code, r²SCAN DFPT permittivity and Born charges with their ground state (20 atoms, 180 k-points, further k-points of its own for the field's response): 88 s on 16 vCPUs (Intel Xeon).", "phonopy, phonon spectrum and thermal properties from given force constants (20 atoms): 5 s on 4 vCPUs (AMD EPYC).", "phonopy, phonon density of states from given force constants (20 atoms): 2 s on 4 vCPUs (AMD EPYC).", "phonopy, phonon dispersion from given force constants (20 atoms): 1 s on 4 vCPUs (AMD EPYC).", "Together these used 32 vCPU-hours."]}}